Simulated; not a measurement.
{"formula": "GeS", "space_group": "Pnma", "property": "Seebeck coefficient against doping and temperature", "of": {"carriers": "electrons"}, "method": {"name": "Boltzmann equation at a constant relaxation time, on HSE06's bands with spin–orbit coupling, as our own script fitted them to its levels and r²SCAN's", "program": "The DFT code and BoltzTraP2 26.3.1", "known_error": "In our only tests with gaps over 1 eV in r²SCAN, on three oxides and TiCoSb, whose gaps reach 2.2 eV, it fell short of all 14 measured coefficients, typically by a third. Our checks add no k-points between the lines that a note describes, so a value can occasionally be off by several times what they show, above all where many bands cross near an edge, as in a supercell."}, "notes": ["Each mass is that of one parabolic band with as many electrons and the same conductivity or Seebeck coefficient.", "The values without an axis are for grains of all orientations side by side.", "While one sign of carrier conducts, the coefficient depends on how the relaxation time changes with energy, and not on its length. The second set of values has scattering in proportion to the density of states, which in doped crystals missed measurements by more, nearly always falling short, and sometimes had the wrong sign.", "The highest power factor is sought among the dopings of 10¹⁷ to 10²¹ per cm³ that give the coefficient the carriers' own sign, and leave the Fermi level within 0.5 eV of the gap.", "Doping only moves the Fermi level in the static crystal's bands, which is crude at 10²¹ per cm³. Phonon drag and polarons are left out, and whether the crystal can be so doped or so heated isn't calculated.", "The remaining notes are on the crystal's structure and ground state.", "The gap in r²SCAN+rVV10 is typically 20 to 30% too narrow, by our tests."], "values": {"net_doping_per_cm3": [1e+18, 1e+19, 1e+20, 1e+21], "seebeck_coefficient_microvolt_per_K": {"300 K": [-574, -378, -193, -49], "600 K": [-661, -463, -268, -93], "900 K": [-707, -509, -312, -128]}, "seebeck_coefficient_with_scattering_by_density_of_states_microvolt_per_K": {"300 K": [-504, -309, -141, -33], "600 K": [-611, -414, -224, -64], "900 K": [-662, -464, -270, -91]}, "seebeck_coefficient_by_axis_microvolt_per_K": {"a": {"300 K": [-600, -401, -206, -51], "600 K": [-673, -474, -277, -96], "900 K": [-714, -516, -318, -130]}, "b": {"300 K": [-553, -357, -179, -49], "600 K": [-651, -453, -260, -91], "900 K": [-702, -503, -307, -127]}, "c": {"300 K": [-562, -366, -186, -45], "600 K": [-654, -456, -261, -90], "900 K": [-702, -504, -308, -128]}}, "conductivity_over_relaxation_time_1e18_per_ohm_m_s": {"300 K": [0.063, 0.63, 6.4, 61], "600 K": [0.063, 0.63, 6.3, 59], "900 K": [0.06, 0.6, 6.0, 56]}, "conductivity_over_relaxation_time_by_axis_1e18_per_ohm_m_s": {"a": {"300 K": [0.071, 0.72, 8.0, 86], "600 K": [0.082, 0.82, 8.3, 83], "900 K": [0.082, 0.82, 8.2, 79]}, "b": {"300 K": [0.047, 0.47, 4.4, 38], "600 K": [0.042, 0.42, 4.1, 36], "900 K": [0.039, 0.38, 3.8, 34]}, "c": {"300 K": [0.071, 0.7, 6.9, 59], "600 K": [0.065, 0.65, 6.4, 57], "900 K": [0.061, 0.61, 6.0, 54]}}, "undoped_seebeck_coefficient_microvolt_per_K": {"900 K": -440}, "undoped_seebeck_coefficient_with_scattering_by_density_of_states_microvolt_per_K": {"900 K": -310}, "undoped_seebeck_coefficient_by_axis_microvolt_per_K": {"a": {"900 K": -417}, "b": {"900 K": -278}, "c": {"900 K": -600}}, "undoped_conductivity_over_relaxation_time_1e18_per_ohm_m_s": {"900 K": 0.00043}, "undoped_conductivity_over_relaxation_time_by_axis_1e18_per_ohm_m_s": {"a": {"900 K": 0.0006}, "b": {"900 K": 0.0003}, "c": {"900 K": 0.00039}}, "undoped_carriers_of_each_sign_per_cm3": {"900 K": 4900000000000000.0}, "fermi_level_above_the_conduction_band_bottom_eV": {"300 K": [-0.1, -0.04, 0.03, 0.2], "600 K": [-0.26, -0.14, -0.01, 0.19], "900 K": [-0.45, -0.27, -0.08, 0.17]}, "conductivity_mass_in_electron_masses": {"300 K": [0.45, 0.45, 0.44, 0.46], "600 K": [0.45, 0.45, 0.45, 0.48], "900 K": [0.47, 0.47, 0.47, 0.5]}, "seebeck_mass_in_electron_masses": {"300 K": [1.9, 1.9, 1.9, 1.6], "600 K": [1.8, 1.8, 1.8, 1.6], "900 K": [1.7, 1.7, 1.7, 1.6]}, "highest_power_factor_over_relaxation_time_1e10_W_per_m_K2_s": {"300 K": 26, "600 K": 60, "900 K": 95}, "doping_at_that_power_factor_per_cm3": {"300 K": 2e+20, "600 K": 4e+20, "900 K": 7e+20}, "seebeck_coefficient_at_that_power_factor_microvolt_per_K": {"300 K": -140, "600 K": -157, "900 K": -159}, "gap_of_these_bands_eV": 1.69}, "structure": {"cell": {"a": 10.573, "b": 3.605, "c": 4.424}, "sites": [["Ge", "4c", 0.1244, 0.25, 0.1302], ["S", "4c", 0.3476, 0.25, 0.9902]], "relaxed_in": "r²SCAN+rVV10", "starting_structure": "a measured one from the Crystallography Open Database"}, "ground_state": {"method": "r²SCAN+rVV10", "program": "dft", "energy_above_hull_meV_per_atom": 20, "magnetic_order": "none"}, "notes_on_the_results": {"notes": ["The bands are r²SCAN's, corrected by a fit to HSE06's own levels at 60 k-points. Near the edges the fit misses a point that is left out of it by about 4 meV, on average.", "The bands have a gap of 1.69 eV, against a gap of 1.31 eV in r²SCAN with spin–orbit coupling.", "Within 0.3 eV of their bottom, the conduction bands have minima at a point near k = (0, 0.35, 0) (2 valleys), at Γ (one valley, 0.01 eV higher), at a point near k = (0, 0.49, 0.13) (2 valleys, 0.04 eV higher), at a point near k = (0, 0.5, 0.13) (2 valleys, 0.06 eV higher) and further off at other points. Here k is in the reciprocal axes of the conventional cell. Valleys with a barrier of under 15 meV between them count as one. Where two bands cross, the interpolation can make the crossing look like a valley.", "The sums count the calculated bands' states within 1.2 eV of the band edges, with BoltzTraP2's limit on the Fermi function's argument (fd._FD_XMAX) set to 60. For the second set, our script finds the mean squared velocity at each energy in bins of 0.005 meV, on up to eight randomly shifted k-meshes.", "BoltzTraP2 interpolated the bands from 1,955 k-points that symmetry leaves distinct, and misses further points near the edges by about 2 meV. The crystal's lattice planes lie up to 10.6 Å apart, so each k-point near a band edge was put on a line of 12 across the zone, at right angles to those planes. As a check, the sums were repeated with lines of half as many, and with a Fourier series that is smoother from one line to the next, each time with other random shifts. That changes the given tables of Seebeck coefficients and conductivities by 4% or less, with a coefficient's size taken as at least 86 μV/K and at most 500.", "The undoped values hang on the gap, and the coefficient above all on the assumption that electrons and holes have the same relaxation time. At 900 K they hold only for a perfect crystal, since a real one's defects can outnumber so few carriers. At 300 and 600 K so few carriers cross the gap that they aren't given."]}, "run_times": {"this_property": ["r²SCAN single point, 2 runs (8 atoms): 4 s (60 k-points) and 7 s (240 k-points) on 4 vCPUs (AMD EPYC).", "r²SCAN single point with band energies, 2 runs (8 atoms, 60 k-points): 4 s (bands at 14 k-points) and 10 s (bands at 100 k-points) on 4 vCPUs (AMD EPYC).", "r²SCAN+SOC single point with band energies, 15 runs (8 atoms, 60 k-points): from 11 s (bands at 54 k-points) to 56 s (bands at 150 k-points) on 16 vCPUs, summing to 5.7 min.", "r²SCAN+SOC single point with band energies, 3 runs (8 atoms, 60 k-points): from 12 s (bands at 9 k-points) to 14 s (bands at 10 k-points) on 4 vCPUs (AMD EPYC), summing to 39 s.", "Gaussian-process model of a hybrid's correction to the bands, 3 runs: 2 to 3 s each on 4 vCPUs (AMD EPYC), summing to 7 s.", "HSE06+SOC single point with band energies, 2 runs (8 atoms, 24 k-points, light settings): 90 s (bands at 28 k-points) and 96 s (bands at 20 k-points) on 16 vCPUs (AMD EPYC).", "BoltzTraP2, band interpolation and Boltzmann transport, 3 runs (8 atoms, 9 bands): from 59 s (1,955 irreducible k-points) to 83 s (1,591 irreducible k-points) on 4 vCPUs (AMD EPYC), summing to 3.7 min.", "BoltzTraP2, band interpolation and search for valleys (8 atoms, 9 bands, 611 irreducible k-points): 22 s on 4 vCPUs (AMD EPYC).", "Together these used 2.7 vCPU-hours."]}}